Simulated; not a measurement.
{"series": "Core levels after adsorption of single atoms on TiN(111), with a full layer of NH in the places of the next N", "what_changes": "the element", "about": "These values are gathered from the members' own records, and the series may have further members that aren't given here. A pair of members is compared in the methods that have both. The methods disagree on it if two put it in opposite orders, each by more than any stated margin, and it's otherwise too close to tell if one is within that margin. Signs are counted likewise. A percentage is null where the mean size is within the margin. Agreement between methods doesn't show that they're right.", "quantities": [{"quantity": "shift from the substrate's own line, of a surface atom that the species has changed, in eV", "methods_and_checks": ["Plane-wave PAW DFT in VASP 6.6.1, as the difference of total energies with and without a core hole, corrected on a surface for the hole's periodic images. Each functional takes the same structure, which r²SCAN+rVV10 in our DFT code relaxed, mostly from a learned potential's proposal. Each element's binding energies are tied to one measured line, so the functionals' agreement on their size shows little, and it's their changes between members that test them. The runs have a frozen core, and on our test molecules r²SCAN's 2p shifts of Al, Si, P and S were on average 6 to 7% larger than all-electron PySCF's, by up to 0.6 eV, and some metals' were off by as large a share or more. A small shift whose initial- and final-state parts nearly cancel can be off by a larger one. A member with unlike atoms of an element gives the sort that its note names. Unless the quantity names an element, that atom can be of another element from one member to the next, as the one that binds comes first. Outside metals each face has its own zero, its vacuum level, so a change of binding energy between faces includes that of their potentials, and spectra wouldn't show it as it stands. Members can differ in their site and coverage, and their own records have the known errors."], "members": [{"member": "H", "note": "1s of surface N bonded to 2 H and 3 Ti; its own record has a doubt; its sort is unchecked against measurements. With a hole in every cell the work function is under 2 eV, so the species probably draws too many electrons.", "r²SCAN": 1.18, "RPBE": 1.04, "PBEsol": 0.92}, {"member": "N", "note": "2p3/2 of surface Ti bonded to 5 N, and to N of the species; its sort is unchecked against measurements", "r²SCAN": 0.04, "RPBE": -0.03, "PBEsol": -0.07}, {"member": "O", "note": "2p3/2 of surface Ti bonded to 3 N, and to O of the species; its sort is unchecked against measurements", "r²SCAN": 0.47, "RPBE": 0.3, "PBEsol": 0.21}, {"member": "F", "note": "2p3/2 of surface Ti bonded to 3 N, and to F of the species; its sort is unchecked against measurements", "r²SCAN": 1.14, "RPBE": 0.98, "PBEsol": 0.93}], "agreement": {"margin": 0.1, "all methods": {"on_each_member's_sign": {"agree": 3, "disagree": 0, "too_close_to_tell": 1}, "on_each_pair's_order": {"agree": 5, "disagree": 0, "too_close_to_tell": 1}}, "RPBE against r²SCAN": {"on_each_member's_sign": {"agree": 3, "disagree": 0, "too_close_to_tell": 1}, "on_each_pair's_order": {"agree": 5, "disagree": 0, "too_close_to_tell": 1}, "mean_difference": -0.135, "mean_absolute_difference_as_percent_of_the_mean_size": 19.1, "mean_absolute_difference_in_changes_between_members_as_percent_of_their_mean_size": 7.8}, "PBEsol against r²SCAN": {"on_each_member's_sign": {"agree": 3, "disagree": 0, "too_close_to_tell": 1}, "on_each_pair's_order": {"agree": 5, "disagree": 0, "too_close_to_tell": 1}, "mean_difference": -0.21, "mean_absolute_difference_as_percent_of_the_mean_size": 29.7, "mean_absolute_difference_in_changes_between_members_as_percent_of_their_mean_size": 12.2}}}]}